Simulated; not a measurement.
{"formula": "KTlBr4", "space_group": "Pnna", "property": "lattice thermal conductivity", "of": {"temperature_K": 600}, "method": {"name": "the phonons' Boltzmann equation with three-phonon, four-phonon and isotope scattering, and wave-like tunnelling between branches, on forces from r²SCAN+rVV10", "program": "The DFT code, phono3py 4.13 and FourPhonon 1.3, with our own scripts for the force constants", "known_error": "In our tests near 300 K, some in PBEsol, crystals that were too anharmonic for this method or had imaginary modes came out at 0.3 to 4 times the measured value."}, "notes": ["The crystal is taken as perfectly ordered, and any mixing of its elements on one kind of site, as in a solid solution, would usually lower the conductivity, and greatly if their masses differ widely.", "An element's sites are numbered in the order in which the structure lists them.", "Wavevectors q are in the reciprocal axes of the conventional cell.", "The vibrations are calculated without spin–orbit coupling, which can shift them with such heavy atoms.", "The remaining notes are on the crystal's structure and ground state.", "The gap of a halide in r²SCAN+rVV10 is typically 25 to 35% too narrow, by our tests.", "With spin–orbit coupling a gap in r²SCAN+rVV10 is usually too narrow, so it needn't be nearer the real one than the gap without."], "caution": "Some of these results are doubtful; see the notes after them.", "values": {"conductivity_W_per_m_K": null}, "structure": {"cell": {"a": 7.927, "b": 10.193, "c": 10.382}, "sites": [["K", "4d", 0.1779, 0.25, 0.25], ["Tl", "4c", 0.25, 0, 0.676], ["Br", "8e", 0.0088, 0.5462, 0.3232], ["Br", "8e", 0.1421, 0.6968, 0.959]], "relaxed_in": "r²SCAN+rVV10", "starting_structure": "a calculated one from the Materials Project"}, "ground_state": {"method": "r²SCAN+rVV10", "program": "dft", "energy_above_hull_meV_per_atom": 0, "magnetic_order": "none"}, "notes_on_the_results": {"notes": ["The conductivity isn't settled, since in displacements as large as thermal motion's at 600 K the cubic forces are 38.3% of the harmonic ones, and we trust force constants of the lattice at rest only up to 30%. The fitted force constants give no imaginary phonon.", "Its phonons' widths are on average 35.8% of their frequencies, counting none as over 100%, where we trust this perturbation theory only up to 8%. Without four-phonon scattering, whose calculated rates are unsure once they are so high, the mean width would be 14.5%. The solution itself came to 0.17 W/(m K), as a mean over directions. That and the figures below may be far off, and count as no values. In our tests, crystals that were too anharmonic mostly came out at 0.4 to 0.9 times their measured conductivities, but CuI at 4 times. The force constants were fitted to the forces in 58 randomly displaced supercells, with Born charges found by perturbation theory with r²SCAN.", "By direction, the solution came to 0.19 W/(m K) along a, 0.16 along b and 0.16 along c.", "The heat capacity is 1.18 MJ/(m³ K). In displacements as large as classical thermal motion's, the cubic forces are 38% of the harmonic ones. The strongest bonds set that figure, which says little of a loosely held atom. Over all the modes, most of which carry little heat, the phonons' widths are on average 35.8% of their frequencies, and would be 14.5% without four-phonon scattering. Four-phonon collisions make 48% of the scattering of those that carry the heat.", "Half of the heat is carried by phonons below 15 cm⁻¹, and nine tenths below 82, in a spectrum that reaches 210 and whose widest gap runs from 133 to 173. Half is carried by free paths of over 1.2 nm, in modes that hold 0.63% of the heat capacity. Half is carried by phonons that are faster than 0.90 km/s, and half by those that live longer than 1.2 ps. These medians follow whichever modes still carry the heat, so more scattering can raise them.", "By frequency, in steps of 20 cm⁻¹ from zero, the shares of the heat are 59, 15, 7, 7, 3, 2, 1, 0, 0 and 4%, with 1% above 200. By branch, counted from the lowest at each wavevector, the first 6 carry 16, 24, 19, 2, 1 and 2%, and the other 66 together 36%.", "These are the 8 modes with the largest shares of the heat on this mesh of 245 wavevectors, each with its number of equivalent wavevectors, its frequency, speed and lifetime, and their joint share: branch 3 at q = (0, 0, 1/5), ×2, 14 cm⁻¹, 2.1 km/s, 5.4 ps, 7.1%; branch 3 at q = (1/7, 0, 0), ×2, 14 cm⁻¹, 2.1 km/s, 5.4 ps, 6.8%; branch 2 at q = (0, 1/7, 0), ×2, 6 cm⁻¹, 1.3 km/s, 13 ps, 4.0%; branch 2 at q = (1/7, 0, 0), ×2, 8 cm⁻¹, 1.3 km/s, 8.5 ps, 3.7%; branch 2 at q = (1/7, 1/7, 0), ×4, 9 cm⁻¹, 1.1 km/s, 5.8 ps, 3.4%; branch 1 at q = (0, 1/7, 1/5), ×4, 9 cm⁻¹, 1.1 km/s, 3.8 ps, 2.0%; branch 2 at q = (1/7, 1/7, 1/5), ×8, 12 cm⁻¹, 1.1 km/s, 1.9 ps, 2.0%; branch 2 at q = (0, 1/7, 1/5), ×4, 9 cm⁻¹, 1.1 km/s, 3.3 ps, 1.9%. The modes nearest Γ also stand for the longer waves that the mesh misses, so their shares, and those of the lowest frequencies, depend on the mesh. The four-phonon rates are sampled at random, so the lifetime and share of a mode that is scattered mostly that way can be far off.", "It would be 22% higher without four-phonon scattering, the same with one isotope of each element, and the same by relaxation times. Tunnelling between modes gives 83% of it, or 0.14 W/(m K), which is left out of the shares of the heat above. Our own correction for the longest sound waves, which phono3py's mesh samples poorly, gives 3% of the conductivity. In grains of 100 nm, whose walls scatter every phonon, it is 0.17 W/(m K), or 100% as much. That includes 0.14 W/(m K) of tunnelling, which was calculated again with the walls' scattering added to the modes' widths. Of the heat in those grains, tunnelling aside, half is carried below 16 cm⁻¹ and nine tenths below 83, and the lowest three branches carry 57%. With tunnelling, the conductivity within such a grain is 0.18 W/(m K) along a, 0.16 along b and 0.16 along c. Tunnelling isn't calculated again for the mean values without four-phonon scattering and with one isotope of each element, but is held at 0.14 W/(m K).", "By the fitted force constants, the lowest optical mode at Γ is 18 cm⁻¹, with 56% of its kinetic energy on Br (38% on Br2 and 18% on Br1) and 44% on Tl; and the lowest mode of the waves that double the cell, at q = (0, 0, 1/2), is 11 cm⁻¹, with 54% of its kinetic energy on Br (27% on Br1 and 26% on Br2) and 42% on Tl. Under 40 cm⁻¹ the fit can be off by tens of cm⁻¹, and can hide a weak instability. A mode can be low because its atoms are heavy, so these shares needn't show which atom is held most loosely.", "At 600 K its phonons are strongly damped. Heat then also shifts their frequencies, which is left out, and can change the value by a third or more.", "A separate calculation of its harmonic spectrum, by frozen waves, found no imaginary mode at its own wavevectors."]}, "run_times": {"this_property": ["Drawing of randomly displaced supercells: 2 s on 4 vCPUs (AMD EPYC).", "r²SCAN+rVV10 single point, 62 runs: from 6 s (72 atoms, 1 k-point) to 37 s (120 atoms, 4 k-points) on 16 vCPUs (AMD EPYC), summing to 15 min.", "r²SCAN DFPT permittivity and Born charges with their ground state (24 atoms, 24 k-points, further k-points of its own for the field's response): 34 s on 16 vCPUs (AMD EPYC).", "phono3py and FourPhonon, phonon Boltzmann transport with three-phonon scattering and randomly sampled four-phonon processes, after a fit of force constants to given forces (24 atoms, 245 three-phonon q-points): 4.8 min on 16 vCPUs (Intel Xeon).", "Together these used 5.4 vCPU-hours."]}}